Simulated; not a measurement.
{"formula": "C6H20N3O8P", "space_group": "P2_1", "property": "refractive index and optical absorption", "method": {"name": "r²SCAN+rVV10 by independent particles, moved to HSE06's gap, without excitons, local fields, phonons or spin–orbit coupling", "program": "dft", "known_error": "In our tests on three crystals of molecules or rare-gas atoms the refractive index was 6 to 9% too high, partly because their relaxed cells are denser than the measured ones."}, "notes": ["Local fields, which are strong in a molecule or a molecular ion, would lower the index most along its bonds, and can halve the birefringence, though they hardly changed a carbonate's.", "The onsets rest on HSE06's gap, which is too narrow in such crystals, and leave out excitons, which lower a real edge and so take back much of that error, or reverse it. In our two tests, that gap lay 0.3 and 0.4 eV above the measured edge of absorption.", "Coordinates of k are in the reciprocal axes of the conventional cell.", "The remaining notes are on the crystal's structure and ground state.", "In a crystal of molecules, the gap in r²SCAN+rVV10 was typically 35 to 45% narrower than by G₀W₀ in our tests."], "values": {"refractive_index_at_long_wavelengths": 1.58, "electronic_permittivity": 2.49, "refractive_index_at_589_nm": 1.59, "refractive_index_at_589_nm_by_polarisation": {"along b": 1.53, "at 6° from a": 1.61, "nearly perpendicular to the ab plane": 1.64}, "birefringence_at_long_wavelengths": 0.1, "birefringence_at_589_nm": 0.107, "abbe_number": 56, "onset_of_direct_absorption_at_1_per_μm_eV": 6.15, "onset_above_band_gap_eV": 0.04, "onset_of_direct_absorption_at_10_per_μm_eV": 6.17, "direct_absorption_at_589_nm_per_μm": 0, "efficiency_of_an_ideal_solar_cell_0.5_μm_thick_by_direct_absorption_percent": 0.0}, "structure": {"cell": {"a": 9.177, "b": 7.524, "c": 9.277, "beta": 104.66}, "sites": [["C", "2a", 0.0142, 0, 0.4259], ["C", "2a", 0.0485, 0.0084, 0.291], ["C", "2a", 0.041, 0.4769, 0.864], ["C", "2a", 0.2098, 0.4689, 0.8778], ["C", "2a", 0.2522, 0.0777, 0.4671], ["C", "2a", 0.2774, 0.6424, 0.8429], ["H", "2a", 0.0041, 0.3516, 0.9037], ["H", "2a", 0.0175, 0.5821, 0.9365], ["H", "2a", 0.0537, 0.56, 0.2215], ["H", "2a", 0.0903, 0.4717, 0.5457], ["H", "2a", 0.1498, 0.0465, 0.6497], ["H", "2a", 0.2129, 0.5609, 0.3387], ["H", "2a", 0.2178, 0.69, 0.7322], ["H", "2a", 0.2348, 0.3659, 0.8045], ["H", "2a", 0.2554, 0.0681, 0.2384], ["H", "2a", 0.2399, 0.4864, 0.1103], ["H", "2a", 0.2815, 0.2823, 0.0514], ["H", "2a", 0.3654, 0.1171, 0.5222], ["H", "2a", 0.3962, 0.6227, 0.8452], ["H", "2a", 0.401, 0.4503, 0.0594], ["H", "2a", 0.3881, 0.4421, 0.6034], ["H", "2a", 0.402, 0.6389, 0.557], ["H", "2a", 0.4321, 0.8641, 0.1968], ["H", "2a", 0.4416, 0.3969, 0.4062], ["H", "2a", 0.4644, 0.195, 0.7875], ["H", "2a", 0.4704, 0.8728, 0.7171], ["P", "2a", 0.2815, 0.9757, 0.923], ["O", "2a", 0.1381, 0.0394, 0.8138], ["O", "2a", 0.1613, 0.5857, 0.2356], ["O", "2a", 0.2656, 0.7669, 0.9553], ["O", "2a", 0.3089, 0.0566, 0.0773], ["O", "2a", 0.3494, 0.5266, 0.5213], ["O", "2a", 0.4156, 0.9961, 0.8543], ["O", "2a", 0.4879, 0.2999, 0.7341], ["O", "2a", 0.4838, 0.3073, 0.3517], ["N", "2a", 0.1426, 0.0437, 0.5331], ["N", "2a", 0.1975, 0.0575, 0.3208], ["N", "2a", 0.2866, 0.4187, 0.0334]], "relaxed_in": "r²SCAN+rVV10", "starting_structure": "a measured one from the Crystallography Open Database"}, "ground_state": {"method": "r²SCAN+rVV10", "program": "dft", "energy_above_hull_meV_per_atom": 103, "magnetic_order": "none"}, "notes_on_the_results": {"notes": ["Every transition is moved up by 1.01 eV, which makes the least direct gap 6.15 eV, as in HSE06. The band gap in HSE06 is 6.11 eV, and without phonons nothing is absorbed between the two.", "The transition across r²SCAN+rVV10's least direct gap, at the zone-boundary point k = (0, 0, 0.5), is weak: its Kane energy 2|p|²/m is 0.07 eV, as a mean over polarisations. The first transition at that point whose mean Kane energy is 1 eV or more lies 0.07 eV higher. But absorption is strong just above that gap, so the transition across the least direct gap doesn't describe the edge.", "The polarisations' onsets lie close together: their spread, from where one reaches 1 per μm to where all do, is 0.05 eV.", "Up to 13 eV, the mean ε₂, smoothed by 0.1 eV, has peaks of 1.9 at 6.3 eV, 1.6 at 7.0 eV, 1.5 at 8.3 eV and 1.5 at 9.0 eV."]}, "run_times": {"this_property": ["HSE06 single point with band energies (76 atoms, 12 k-points, bands at 6 k-points): 58 s on 16 vCPUs (Intel Xeon).", "r²SCAN+rVV10 single point with independent-particle optics (76 atoms, 24 k-points, 276 bands, k·p interpolation between the k-points): 70 s on 16 vCPUs (Intel Xeon).", "r²SCAN+rVV10 single point with independent-particle optics (76 atoms, 24 k-points, 1 k-point for the optics, 115 empty bands): 29 s on 16 vCPUs (AMD EPYC).", "Together these used 42 vCPU-minutes."]}}